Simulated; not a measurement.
{"formula": "Li3Mg2NbO6", "space_group": "Fddd", "property": "electric field gradients and quadrupole couplings", "method": {"name": "r²SCAN", "program": "dft", "known_error": "In our tests on 74 crystals, 83 quadrupole couplings of various elements lay typically 10% from the measured ones, and within 25% four times in five, though small ones can be far off."}, "notes": ["The gradients are for atoms at rest. Vzz is the tensor's principal value of largest size. A coupling is the size of eQVzz/h, for the isotope's tabulated quadrupole moment Q (Stone, IAEA, INDC(NDS)-0833, 2021). A site's number counts its element's sites in the structure's order.", "The remaining notes are on the crystal's structure and ground state.", "In a wide-gap oxide of Ti, V, Nb, Ta, Mo or W, the gap in r²SCAN is typically 0 to 15% below the measured edge of absorption, by our tests."], "caution": "Some of these results are doubtful; see the notes after them.", "structure": {"origin_choice": 2, "cell": {"a": 5.792, "b": 8.802, "c": 17.392}, "sites": [["Li", "8a", 0.125, 0.125, 0.125], ["Li", "16g", 0.125, 0.125, 0.457], ["Mg", "16g", 0.125, 0.125, 0.2893], ["Nb", "8b", 0.125, 0.125, 0.625], ["O", "16f", 0.125, 0.3983, 0.125], ["O", "32h", 0.119, 0.3617, 0.9558]], "relaxed_in": "r²SCAN", "starting_structure": "a calculated one from the Open Quantum Materials Database"}, "values": {"sites": {"Li1": {"Vzz_1e21_V_per_m2": 0.183, "asymmetry": 0.18, "isotope": "7Li", "quadrupole_coupling_size_MHz": 0.177, "highest_NQR_line_MHz": 0.089}, "Li2": {"Vzz_1e21_V_per_m2": 0.156, "asymmetry": 0.07, "isotope": "7Li", "quadrupole_coupling_size_MHz": 0.151, "highest_NQR_line_MHz": 0.075}, "Mg": {"Vzz_1e21_V_per_m2": 0.04, "asymmetry": 0.76, "isotope": "25Mg", "quadrupole_coupling_size_MHz": 0.192, "highest_NQR_line_MHz": 0.053}, "Nb": {"Vzz_1e21_V_per_m2": -1.14, "asymmetry": 0.67, "Vzz_axis": "along b (towards a neighbouring O)", "isotope": "93Nb", "quadrupole_coupling_size_MHz": 8.85, "highest_NQR_line_MHz": 1.42}, "O1": {"Vzz_1e21_V_per_m2": 0.44, "asymmetry": 0.45, "isotope": "17O", "quadrupole_coupling_size_MHz": 0.273, "highest_NQR_line_MHz": 0.079}, "O2": {"Vzz_1e21_V_per_m2": -0.66, "asymmetry": 0.89, "isotope": "17O", "quadrupole_coupling_size_MHz": 0.411, "highest_NQR_line_MHz": 0.111}}}, "ground_state": {"method": "r²SCAN", "program": "dft", "energy_above_hull_meV_per_atom": 0, "magnetic_order": "none"}, "notes_on_the_results": {"notes": ["By Löwdin's projections, Nb's d orbitals hold 3.15 electrons, and dxy + dx²−y² − (dxz + dyz)/2 − dz² is 0.00, with z along the axis of Vzz. These counts move charge from anions to cations, so they compare only between sites with like neighbours, and to about 0.03 electron. A positive imbalance makes Vzz more positive, but uneven p orbitals, which aren't counted, often outweigh it.", "Where the asymmetry is near 1, Vzz's sign and axis say little."]}, "run_times": {"this_property": ["r²SCAN single point with electric field gradients (24 atoms, 189 k-points): 7 s on 16 vCPUs (Intel Xeon).", "r²SCAN single point (24 atoms, 189 k-points): 13 s on 16 vCPUs (Intel Xeon).", "Together these used 5.3 vCPU-minutes."]}}